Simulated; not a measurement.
{"formula": "TbTiGe", "space_group": "I4/mmm", "property": "optical response and colour of a metal", "method": {"name": "r²SCAN", "program": "our DFT code", "known_error": "In our tests on 21 metals, its reflectance near 633 nm missed the measured one by 4 percentage points in the median, but by 19 to 28 in copper, TiN and AuAl₂, and in an earlier test by 38 in VN."}, "notes": ["The spectrum is that of independent particles, without local fields or spin–orbit coupling. The free electrons' damping isn't calculated, but taken as 0.1 eV. The transitions between bands are smeared by 0.1 eV, and their lifetimes, which would smooth peaks and dips, are left out.", "A reflectance is a flat surface's at normal incidence, and the colour is that of its mirror reflection in daylight. They and ε are means over polarisations. The film is free-standing and has that mean ε, and the sunlight is AM1.5G. The sphere is far smaller than the wavelength, and a value for a range is a mean over photon energy. The dip is the lowest clear local minimum from 390 to 750 nm, and its place is only rough.", "These are the figures of the magnetic order that is given, and can change much with that order. The plasma energy and colour can be far off if the moments are false. The 4f electrons of Tb are held in the core, so every transition from or to them is missing.", "The lowest plasmon is taken as the first energy at which ε₁ rises through zero with an ε₂ under 2, or under 5 if that zero is sharp. The strongest peak of energy loss can lie far higher. Over 8 eV ε₁ often grazes zero, so the plasmon can be many eV wide, and another zero could have counted. Its energy hasn't been tested against measurement.", "The remaining notes are on the crystal's structure and ground state.", "Tb is calculated as trivalent, with its 4f electrons held in the core, so their moment and levels are left out. Its PAW file is pslibrary's, regenerated with an added f projector that was set by agreement with VASP.", "r²SCAN can give a metal moments that are too large, or that the real one lacks, and can choose the wrong order."], "structure": {"cell": {"a": 4.062, "c": 15.448}, "sites": [["Tb", "4e", 0, 0, 0.1744], ["Ti", "4c", 0, 0.5, 0], ["Ge", "4e", 0, 0, 0.3779]], "relaxed_in": "r²SCAN", "starting_structure": "a calculated one from the Materials Project"}, "values": {"unscreened_plasma_energy_of_free_electrons_eV": 2.63, "least_unscreened_plasma_energy_over_polarisations_eV": 1.9, "polarisation_of_plasmon_and_onset": "across c", "lowest_plasmon_eV": 15.56, "interband_onset_eV": null, "reflectance_percent": {"450 nm": 41, "550 nm": 49, "633 nm": 48, "650 nm": 48}, "permittivity_at_633_nm": {"ε1": 6.9, "ε2": 19}, "dip_in_reflectance": {"wavelength_nm": 420, "reflectance_percent": 39}, "interband_ε2": {"0.5 eV": 25, "0.75 eV": 22, "1 eV": 20, "1.25 eV": 15, "1.5 eV": 18, "2 eV": 19, "3 eV": 11, "5 eV": 8.7}, "colour_CIELAB": {"L*": 75, "a*": -3, "b*": 8, "C*": 8}, "sunlight_absorbed_by_an_opaque_piece_percent": 53, "daylight_through_a_10_nm_film_percent": 26, "width_of_hyperbolic_range_eV": 0.0, "absorption_of_a_small_sphere_in_water_um2_per_um3": {"400 to 700 nm": 15, "700 to 1350 nm": 5.4}, "mean_interband_ε2_from_800_to_2500_nm": 19}, "ground_state": {"method": "r²SCAN", "program": "our DFT code", "energy_above_hull_meV_per_atom": 0, "magnetic_order_without_4f_moments": "ferromagnetic"}, "notes_on_the_results": {"notes": ["The free electrons' plasma energy is 2.63 eV (2.9 across c and 1.9 along c). The plasmon is given for light polarised across c, where the crystal conducts best. That polarisation's ε₁ first rises through zero at 0.61 eV, but with an ε₂ of 26 that is too damped to count as a plasmon. The lowest zero that is sharp, or has little loss, is the plasmon at 15.56 eV.", "Up to 8 eV, the mean ε₂ of the transitions between bands has a local peak of 19 at 2.0 eV. For light polarised across c, the ε₂ of the transitions between bands is already over 1 at 0.3 eV, the lowest energy that is looked at, so no onset is given. A clear window, in which it stays under 1 just above the plasmon, is looked for only where the plasmon lies under 5 eV.", "At 633 nm, depending on the polarisation, it reflects 46% across c and 51% along c, a contrast of 5 points.", "The absorption of a small sphere of it in water has no strong, clear peak between 0.5 and 5 eV, but rises to 48 μm² per μm³ by 5 eV. The sphere's plasmon needs ε₁ near −3.5 and a small ε₂.", "From 3.99 eV to 4.60 eV, ε₁ is negative for one polarisation and positive for another, and that is the widest of several such stretches. But to count as hyperbolic it has to be larger in size than ε₂ in both, and no such range is 0.05 eV wide. Within that stretch it comes nearest at 4.40 eV, where ε is −0.78 + 8.3i across c and 3.2 + 9.9i along c."]}, "run_times": {"this_property": ["Our DFT code, r²SCAN single point with independent-particle optics (6 atoms, 800 k-points, 400-point k-mesh for the optics, 97 bands, k·p interpolation between the k-points, spin-polarised): 2.0 min on 4 vCPUs (AMD EPYC)."]}}